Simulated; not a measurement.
{"formula": "Li3Mg2US6", "space_group": "C2/m", "property": "band gap", "method": {"name": "HSE06, without phonons or spin–orbit coupling", "program": "dft", "known_error": "We have no test on such magnets, and in our tests on four magnetic dioxides of actinides HSE06 missed the measured gap by 0.3 eV on average."}, "notes": ["Whether the gap is direct is judged in the zone of the magnetic cell, which is twice as large as the crystal's primitive cell and folds its bands.", "Spin–orbit coupling, which is left out, splits a partly filled f shell, and may change this gap markedly.", "The remaining notes are on the crystal's structure and ground state.", "A partly filled 5f shell has several states in r²SCAN, and a calculation can end in one that is up to 0.1 eV per atom above the lowest, with another gap and another ranking of the magnetic orders.", "The ground state's moments on uranium are the spins alone, without the orbital moments that spin–orbit coupling brings. The real moments on uranium, and their order, may be quite different, or they may vanish.", "r²SCAN puts the filled 5f levels of uranium too high and the empty ones too low, so the real gap may be much wider than r²SCAN's.", "r²SCAN can choose the wrong magnetic order, or give one to a crystal that really has none."], "values": {"band_gap_eV": 2.82, "gap_type": "direct", "least_direct_gap_eV": 2.82, "band_gap_with_spin_orbit_eV": null}, "structure": {"cell": {"a": 6.458, "b": 11.184, "c": 6.493, "beta": 109.34}, "sites": [["Li", "2a", 0, 0, 0], ["Li", "4g", 0, 0.3348, 0], ["Mg", "4h", 0, 0.1669, 0.5], ["U", "2d", 0, 0.5, 0.5], ["S", "4i", 0.247, 0, 0.7416], ["S", "8j", 0.2474, 0.3333, 0.7436]], "relaxed_in": "r²SCAN", "starting_structure": "a calculated one from the Alexandria database"}, "ground_state": {"method": "r²SCAN", "program": "dft", "energy_above_hull_meV_per_atom": 0, "band_gap_eV": 1.54, "band_gap_with_spin_orbit_eV": 1.31, "magnetic_order": "antiferromagnetic"}, "notes_on_the_results": {"notes": ["HSE06 with spin–orbit coupling isn't set up here for magnets. The change that the coupling makes in r²SCAN would leave a gap of 2.59 eV, but what it does to this partly filled shell there needn't hold in HSE06."]}, "run_times": {"this_property": ["HSE06 single point with band energies (24 atoms, 24 k-points, bands at 5 k-points, spin-polarised): 19 min on 16 vCPUs (Intel Xeon).", "HSE06 single point with band energies (24 atoms, 24 k-points, bands at 5 k-points, spin-polarised): 5.5 min on 32 vCPUs (Intel Xeon).", "PBEsol+U single point, 2 runs (24 atoms, 9 k-points, spin-polarised): 18 to 21 s each on 4 vCPUs (Intel Xeon).", "PBEsol+U search for the lowest filling of the orbitals (24 atoms, 9 k-points, spin-polarised, light settings): 29 s on 4 vCPUs (Intel Xeon).", "Together these used 8.2 vCPU-hours."]}}